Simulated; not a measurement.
{"formula": "V6C5", "space_group": "P3_112", "property": "dilute substitutional solute", "of": {"solute": "Cu"}, "method": {"name": "r²SCAN supercell, relaxed in a fixed cell and corrected for its strain", "program": "dft", "known_error": "In pure non-magnetic metals, plain r²SCAN missed 22 measured heats of solution by 0.13 eV on average and up to 0.5, 32 changes of volume by 0.6 Å³ and up to 3.8, with transition metals' the worst, and 18 bindings with a vacancy by 0.07 eV and up to 0.2, and all three heats at saturation were 0.3 to 0.7 eV too high; no compound was checked."}, "notes": ["An element's sites are numbered in the order in which the structure lists them."], "caution": "The crystal's structure or ground state is in some doubt; see the notes after the results.", "structure": {"cell": {"a": 5.083, "c": 14.3}, "sites": [["V", "6c", 0.1357, 0.2475, 0.4094], ["V", "6c", 0.1109, 0.5844, 0.2509], ["V", "6c", 0.4719, 0.2223, 0.2518], ["C", "3a", 0.1078, 0.8922, "1/3"], ["C", "3a", 0.4439, 0.5561, "1/3"], ["C", "3a", 0.7798, 0.2202, "1/3"], ["C", "3b", 0.4461, 0.5539, "5/6"], ["C", "3b", 0.7798, 0.2202, "5/6"]], "relaxed_in": "r²SCAN", "starting_structure": "a measured one from the Crystallography Open Database"}, "values": {"replaces": "V", "site": ["V", "6c", 0.4719, 0.2223, 0.2518], "heat_of_solution_from_its_element_eV": 2.46, "chemical_potential_of_the_replaced_atom_for_that_heat_from_its_element_eV": -1.21, "heat_of_solution_at_saturation_eV": 2.46, "change_of_volume_Å3_per_solute_atom": 0.8}, "ground_state": {"method": "r²SCAN", "program": "dft", "energy_above_hull_meV_per_atom": 0, "magnetic_order": "none"}, "notes_on_the_results": {"notes": ["One atom of Cu took the place of one of V or C in a supercell of 99 atoms that repeats every 8.8 Å, and the atoms were relaxed in the fixed cell. Each of eight unlike sites was calculated.", "Its heat of solution on V3 is 2.46 eV, counted from fcc Cu (space group Fm-3m). That is for the growth of the host that favours the solute most, with a chemical potential, counted from the element at 0 K, of −1.21 eV for V, in equilibrium with elemental C. The heat would be 2.47 eV on V2, 2.77 eV on V1, 3.19 eV on C2, 3.32 eV on C3, 3.36 eV on C1, 3.53 eV on C5 and 3.60 eV on C4, in the growth that favours each. So those differences needn't be site preferences. The Cu prefers the site of V3 to that of C2 by 1.80 eV where the host is grown poorest in V, and the site of C2 to that of V3 by 0.16 eV where it is poorest in C. None of the compounds of Cu that were calculated would form first in that growth, so the heat at saturation is the same. The higher the heat at saturation, the less dissolves.", "With the Cu on V3, relaxing moves the nearest atoms: 5 C by 0.04 Å outwards on average. The Cu ends 0.24 Å off the site, and as nearest neighbours has 5 C at 2.10 to 2.21 Å. By the cell's stress and the host's bulk modulus, each atom of Cu would swell the crystal by 0.8 Å³, or 8% of a mean atom's volume. The Cu has next to no moment.", "On V2 the Cu would change the volume by +1.0 Å³, and has 5 C at 2.09 to 2.19 Å. On V1 it would change the volume by −0.1 Å³, and has 5 C at 2.08 to 2.16 Å. On C2 it would change the volume by +6.8 Å³, and has 6 V at 2.21 to 2.29 Å. On C3 it would change the volume by +7.2 Å³, and has 6 V at 2.23 to 2.30 Å.", "No site between the atoms was calculated. Each cell was relaxed again after the Cu had been pushed 0.3 Å off its place, so that no symmetry could hold it. That gained no more than 0.02 eV. A lower form may still have been missed. Zero-point motion and the entropy of vibrations are left out.", "The remaining notes are on the crystal's structure and ground state.", "Learned potentials relaxed some other structures of this formula and put them higher, and DFT didn't calculate them, so one may still be lower."]}, "run_times": {"this_property": ["Choice of a supercell: 1 s on 16 vCPUs (Intel Xeon).", "r²SCAN single point (33 atoms, 588 k-points): 97 s on 4 vCPUs (AMD EPYC 9R45).", "r²SCAN single point, 13 runs: from 50 s (33 atoms, 588 k-points) to 9.6 min (99 atoms, 196 k-points) on 16 vCPUs (AMD EPYC), summing to 50 min.", "r²SCAN single point, 5 runs (99 atoms): from 6 s (18 k-points, spin-polarised) to 10 s (196 k-points) on one H100 GPU, summing to 41 s.", "r²SCAN relaxation in a fixed cell, 15 runs (99 atoms, 18 k-points): from 60 s to 4.2 min (both of those: 4 steps) on 16 vCPUs, summing to 31 min.", "r²SCAN relaxation in a fixed cell (99 atoms, 18 k-points, 4 steps): 5 s on one H100 GPU.", "r²SCAN relaxation in a fixed cell, 8 runs (99 atoms, 18 k-points): from 91 s (5 steps) to 1.8 min (6 steps) on 16 vCPUs (AMD EPYC), summing to 14 min.", "Together these used 25 vCPU-hours and 45 s of an H100.", "Its runs, timed or not, include those on the perfect crystal, but not any shared ones behind its elements' energies and its competing phases."]}}